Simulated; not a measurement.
{"formula": "CsTlMnBr4", "space_group": "P2_1/m", "property": "effective masses", "method": {"name": "r²SCAN+U+rVV10 without spin–orbit coupling or phonons, as the bare bands' conductivity masses, averaged over each edge's carriers at 300 K", "program": "The DFT code and BoltzTraP2 26.3.1", "known_error": "We have no test on magnets, whose masses depend strongly on the functional and the U."}, "notes": ["A carrier's mass is the harmonic mean over directions.", "The distance to the next band is the least at one k-point, among the states within 0.1 eV of the edge.", "Spin–orbit coupling on its heavy atoms can change the masses markedly.", "The moments are held in their order, which a real crystal may have lost at 300 K. Another order, even of nearly the same energy, can halve or double a heavy mass.", "Values are capped at 50 mₑ. A heavier mass is only rough, and the interpolation's noise can make it far too light.", "These masses can depend strongly on the U, and with the same U two codes differed by a quarter in one of our tests. Real carriers in such a crystal may hop as small polarons, which are left out.", "Coordinates of k are in the reciprocal axes of the conventional cell.", "The remaining notes are on the crystal's structure and ground state.", "In our tests on five chlorides and bromides, the gap in r²SCAN with a U was up to 1.5 eV too narrow.", "With spin–orbit coupling a gap in r²SCAN+U+rVV10 is usually too narrow, so it needn't be nearer the real one than the gap without.", "r²SCAN+U+rVV10 can choose the wrong magnetic order, or give one to a crystal that really has none."], "values": {"electron_mass_mₑ": 1.0, "electron_masses_by_direction_mₑ": {"at 2° from a": 0.71, "along b": 0.78, "at 2° from the normal to the ab plane": 6.0}, "electron_density_of_states_mass_mₑ": 2.0, "effective_density_of_conduction_states_at_300_K_per_cm3": 6.8e+19, "conduction_bottom_at": "near k = (0.5, 0.3, 0)", "distance_to_the_next_conduction_band_of_its_spin_eV": 0.08, "hole_mass_mₑ": 1.6, "hole_masses_by_direction_mₑ": {"along b": 0.55, "along a": 8.9, "normal to the ab plane": "over 50"}, "hole_density_of_states_mass_mₑ": 4.0, "effective_density_of_valence_states_at_300_K_per_cm3": 2e+20, "valence_top_at": "Γ", "distance_to_the_next_valence_band_of_its_spin_eV": 0.06}, "structure": {"cell": {"a": 6.689, "b": 7.555, "c": 10.518, "beta": 113.39}, "sites": [["Cs", "2e", 0.1831, 0.25, 0.4119], ["Tl", "2e", 0.3188, 0.25, 0.9743], ["Mn", "2e", 0.6823, 0.25, 0.7939], ["Br", "2e", 0.8903, 0.25, 0.0513], ["Br", "2e", 0.8933, 0.25, 0.6466], ["Br", "4f", 0.4397, 0.5148, 0.7358]], "relaxed_in": "r²SCAN+U+rVV10 (U = 1.7 eV on Mn)", "starting_structure": "a calculated one from the Alexandria database"}, "ground_state": {"method": "r²SCAN+U+rVV10", "program": "dft", "energy_above_hull_meV_per_atom": 45, "magnetic_order": "antiferromagnetic"}, "notes_on_the_results": {"notes": ["Holes, whose edge lies at Γ: 0.55 mₑ along b, 8.88 along a and 770 normal to the ab plane, with a harmonic mean of 1.56. Their density-of-states mass, with all bands and valleys, is 3.95 mₑ. At the edge's own wavevector, the next band of its spin lies 0.30 eV lower. Among the states within 0.1 eV of the edge, that vertical distance falls to about 0.06 eV."]}, "run_times": {"this_property": ["r²SCAN+U+rVV10 single point with band energies, 7 runs (14 atoms, 80 k-points, spin-polarised): from 19 s (bands at 1 k-point) to 98 s (bands at 320 k-points) on 16 vCPUs, summing to 6.8 min.", "BoltzTraP2, band interpolation and Boltzmann transport (14 atoms, 12 bands, 598 irreducible k-points): 24 s on 4 vCPUs (AMD EPYC).", "Together these used 1.8 vCPU-hours."]}}